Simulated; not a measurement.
{"formula": "TlBi(CO3)2", "space_group": "C2/c", "property": "refractive index and optical absorption", "method": {"name": "r²SCAN by independent particles, moved to HSE06's gap, without excitons, local fields, phonons or spin–orbit coupling", "program": "dft", "known_error": "In our tests on 54 crystals with direct gaps over 1.2 eV, it missed the refractive index measured below the gap by 3% on average, while Abbe numbers were about a quarter too high, and absorption near the edge was often only half the measured."}, "notes": ["The onsets share the error of HSE06's gap. In our tests on 56 compounds of Tl, Pb or Bi, HSE06 without spin–orbit coupling missed the measured gap by 0.5 eV on average, and was usually too wide.", "Coordinates of k are in the reciprocal axes of the conventional cell.", "The remaining notes are on the crystal's structure and ground state.", "With spin–orbit coupling a gap in r²SCAN is usually too narrow, so it needn't be nearer the real one than the gap without."], "caution": "Some of these results are doubtful; see the notes after them.", "structure": {"cell": {"a": 9.013, "b": 9.709, "c": 7.256, "beta": 113.35}, "sites": [["Tl", "4e", 0, 0.1174, 0.25], ["Bi", "4e", 0, 0.595, 0.25], ["C", "8f", 0.2262, 0.3869, 0.265], ["O", "8f", 0.0807, 0.3927, 0.1191], ["O", "8f", 0.1786, 0.2107, 0.717], ["O", "8f", 0.2402, 0.0116, 0.6091]], "relaxed_in": "r²SCAN", "starting_structure": "a calculated one from the Alexandria database"}, "values": {"refractive_index_at_long_wavelengths": 1.9, "electronic_permittivity": 3.61, "refractive_index_at_589_nm": 1.94, "refractive_index_at_589_nm_by_polarisation": {"at 21° from c": 1.85, "along b": 1.96, "at 45° from a": 2.01}, "birefringence_at_long_wavelengths": 0.147, "birefringence_at_589_nm": 0.16, "abbe_number": 32, "onset_of_direct_absorption_at_1_per_μm_eV": 5.09, "onset_above_band_gap_eV": 0.02, "onset_of_direct_absorption_at_10_per_μm_eV": 5.53, "direct_absorption_at_589_nm_per_μm": 0, "efficiency_of_an_ideal_solar_cell_0.5_μm_thick_by_direct_absorption_percent": 0.0}, "ground_state": {"method": "r²SCAN", "program": "dft", "energy_above_hull_meV_per_atom": 5, "magnetic_order": "none"}, "notes_on_the_results": {"notes": ["Every transition is moved up by 0.80 eV, which makes the least direct gap 5.06 eV, as in HSE06. That is also its band gap.", "The transition across r²SCAN's least direct gap, at the zone-boundary point k = (0, 1, 0), is allowed: its Kane energy 2|p|²/m is 2.45 eV, as a mean over polarisations.", "Some polarisation reaches 1 per μm at 5.06 eV, and at 5.39 eV all of them do, a spread of 0.33 eV. The first polarisation lies perpendicular to the bc plane and the last at 3° from c, 87° apart.", "Up to 12 eV, the mean ε₂, smoothed by 0.1 eV, has a peak of 5.9 at 7.7 eV.", "Local fields, which are strong in a molecule or a molecular ion, would lower the index most along its bonds, and can halve the birefringence, though they hardly changed a carbonate's. If p, d or f levels of Tl and Bi form a band edge, spin–orbit coupling mixes them, which can shrink the spread between polarisations.", "Spin–orbit coupling, which is left out, narrows the least direct gap by 0.86 eV, and may move the onsets by as much.", "The remaining notes are on the crystal's structure and ground state.", "Without spin–orbit coupling, a wide gap in r²SCAN of an oxide of Bi is typically within about 10% of the measured edge of absorption."]}, "run_times": {"this_property": ["HSE06 single point with band energies (20 atoms, 18 k-points, bands at 7 k-points): 20 s on 16 vCPUs (Intel Xeon).", "r²SCAN single point with independent-particle optics (20 atoms, 60 k-points, 134 bands, k·p interpolation between the k-points): 86 s on 4 vCPUs (Intel Xeon).", "r²SCAN single point with independent-particle optics (20 atoms, 60 k-points, 1 k-point for the optics, 36 empty bands): 45 s on 4 vCPUs (Intel Xeon).", "Together these used 14 vCPU-minutes."]}}